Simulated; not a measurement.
{"formula": "CsRbZnI4", "space_group": "P2_1/m", "property": "electric field gradients and quadrupole couplings", "method": {"name": "r²SCAN+rVV10", "program": "dft", "known_error": "In our tests on 74 crystals, 83 quadrupole couplings of various elements lay typically 10% from the measured ones, and within 25% four times in five, though small ones can be far off."}, "notes": ["The gradients are for atoms at rest. Vzz is the tensor's principal value of largest size. A coupling is the size of eQVzz/h, for the isotope's tabulated quadrupole moment Q (Stone, IAEA, INDC(NDS)-0833, 2021). A site's number counts its element's sites in the structure's order.", "Spin–orbit coupling is left out, which can move the gradients at and beside I. In our tests it moved some heavy elements' by next to nothing, and Bi's in Bi₂Se₃ by over half.", "The remaining notes are on the crystal's structure and ground state.", "The gap of a halide in r²SCAN+rVV10 is typically 25 to 35% too narrow, by our tests.", "With spin–orbit coupling a gap in r²SCAN+rVV10 is usually too narrow, so it needn't be nearer the real one than the gap without."], "caution": "Some of these results are doubtful; see the notes after them.", "structure": {"cell": {"a": 7.397, "b": 8.115, "c": 10.851, "beta": 111.23}, "sites": [["Cs", "2e", 0.1855, 0.25, 0.407], ["Rb", "2e", 0.3068, 0.25, 0.9656], ["Zn", "2e", 0.677, 0.25, 0.7834], ["I", "2e", 0.8611, 0.25, 0.0413], ["I", "2e", 0.9048, 0.25, 0.6497], ["I", "4f", 0.4549, 0.5092, 0.7246]], "relaxed_in": "r²SCAN+rVV10", "starting_structure": "a calculated one from the Alexandria database"}, "values": {"sites": {"Cs": {"Vzz_1e21_V_per_m2": 2.28, "asymmetry": 0.32, "isotope": "133Cs", "quadrupole_coupling_size_MHz": 0.189, "highest_NQR_line_MHz": 0.04}, "Rb": {"Vzz_1e21_V_per_m2": -2.07, "asymmetry": 0.92, "isotope": "87Rb", "quadrupole_coupling_size_MHz": 6.69, "highest_NQR_line_MHz": 3.79}, "Zn": {"Vzz_1e21_V_per_m2": 0.81, "asymmetry": 0.29, "isotope": "67Zn", "quadrupole_coupling_size_MHz": 2.39, "highest_NQR_line_MHz": 0.705}, "I1": {"Vzz_1e21_V_per_m2": 31.1, "asymmetry": 0.09, "Vzz_axis": "towards a neighbouring Zn", "isotope": "127I", "quadrupole_coupling_size_MHz": 518, "highest_NQR_line_MHz": 155}, "I2": {"Vzz_1e21_V_per_m2": 34.3, "asymmetry": 0.14, "Vzz_axis": "towards a neighbouring Zn", "isotope": "127I", "quadrupole_coupling_size_MHz": 571, "highest_NQR_line_MHz": 171}, "I3": {"Vzz_1e21_V_per_m2": 30.4, "asymmetry": 0.09, "Vzz_axis": "towards a neighbouring Zn", "isotope": "127I", "quadrupole_coupling_size_MHz": 506, "highest_NQR_line_MHz": 152}}}, "ground_state": {"method": "r²SCAN+rVV10", "program": "dft", "energy_above_hull_meV_per_atom": 0, "magnetic_order": "none"}, "notes_on_the_results": {"notes": ["By Löwdin's projections, I1's p orbital along the axis of Vzz holds 1.74 electrons, and the two across it 1.93 each on average; I2's p orbital along the axis of Vzz holds 1.72 electrons, and the two across it 1.90 each on average; I3's p orbital along the axis of Vzz holds 1.75 electrons, and the two across it 1.89 each on average. These counts move charge from anions to cations, so they compare only between sites with like neighbours, and to about 0.03 electron. In our tests an imbalance of under 0.2 electron followed the gradient poorly.", "Where the asymmetry is near 1, Vzz's sign and axis say little."]}, "run_times": {"this_property": ["r²SCAN+rVV10 single point with electric field gradients (14 atoms, 72 k-points): 20 s on 16 vCPUs (Intel Xeon).", "r²SCAN+rVV10 single point (14 atoms, 72 k-points): 27 s on 16 vCPUs (Intel Xeon).", "Together these used 13 vCPU-minutes."]}}